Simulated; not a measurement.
{"material": "amorphous As₁₈Te₅₅Se₂₇", "family": "selector and phase-change alloys", "design": {"base": "Te", "second": "As", "second_percent": 18, "third": "Se", "third_percent": 27, "fourth": null, "fourth_percent": 0}, "nominal_atomic_percent": {"As": 18.0, "Se": 27.0, "Te": 55.0}, "method": "One cell of this glass. A learned potential (a NEP) made a melt of about 100 atoms at 1400 K. The DFT code then cooled it on r²SCAN+rVV10's own forces, from 1200 to 300 K at 14 K/ps under 0.3 GPa, at Γ, with large-core PAW datasets, a cutoff of 300 eV, a smearing of 0.15 eV, steps of 10 fs and a loose convergence of the electrons. It then relaxed the atoms and the volume at 0 K, with its usual datasets. One cell's values scatter about the glass's. The load was chosen to bring six trial glasses near their measured densities when a learned potential cooled them. So fast a quench leaves more disorder than a real glass has, and the composition may really crystallise or unmix. The DFT code calculated the cells in r²SCAN+rVV10 at Γ, without spin. A cell counts as relaxed if no force is over 0.15 eV/Å. A learned potential proposes how the ions follow a strain or a field, and directions in which it slides are pinned. That can leave one cell's modulus a fifth too high. The moduli are Voigt's averages, an upper bound. Neighbours are counted within 0.4 Å of the sum of their covalent radii but not across four-membered rings, and their means are over the atoms. The mean bond length averages each kind of bond's median. The formation energy is from the elements' crystals, in the same build and at the same cutoff but on their own k-meshes, with no correction. The electrons' responses are plain r²SCAN's. ε∞ and the Born charges are by perturbation theory, on a shifted 2×2×2 mesh. The spectrum is the DFT code's, of independent electrons on a 2×2×2 mesh, with the empty bands raised by HSE06's shift. Tauc's line is fitted where α is 100,000 to 400,000 per cm. The index is at 1550 nm, from that spectrum alone. The index leaves out the defects' absorption, below the Tauc gap or under 0.25 eV in r²SCAN. From that cut up to the foot of the range of Tauc's fit, or to 0.2 eV above the cut if that is higher, ε₂ is capped by a curve of Tauc's form, (1 − cut/E)², which is scaled to meet the spectrum there, so that ε₂ falls to zero with no step. That shape is a choice. The cut, and the share of ε₂ that the cap keeps, are the whole glass's. A nearly gapless cell's index can be a fifth from the others'. In plain r²SCAN this cell's gap is 0.94 eV at Γ, but 0.75 eV on the spectrum's mesh, so a gap at Γ overstates its band gap.", "check_against_measurements": "None of these values has been checked against measurements.", "atoms_in_the_cell": {"As": 18, "Se": 27, "Te": 55}, "density_g_per_cm3": 5.128, "youngs_modulus_gpa": null, "mean_coordination": 2.26, "mean_bond_length_angstrom": 2.624, "formation_energy_ev_per_atom": 0.073, "static_dielectric_constant": 22.569, "refractive_index": 3.679, "tauc_gap_ev": null, "bulk_modulus_gpa": null, "shear_modulus_gpa": null, "electronic_dielectric_constant": 12.524, "hse06_gap_between_levels_at_gamma_ev": 1.265, "failures": [], "structure_relaxed_by_dft": {"cubic_cell_side_angstrom": 15.036, "positions_angstrom": {"As": [[14.22, 9.714, 14.388], [12.554, 0.52, 2.218], [6.003, 14.391, 6.82], [4.277, 9.898, 4.214], [0.369, 14.23, 14.179], [8.518, 13.891, 14.195], [2.898, 9.676, 9.489], [2.217, 11.366, 12.983], [4.279, 6.498, 5.245], [9.757, 0.787, 11.546], [4.307, 0.501, 9.131], [0.395, 6.412, 13.641], [7.9, 9.528, 8.342], [9.716, 10.658, 9.567], [9.692, 8.149, 9.335], [1.777, 5.388, 3.772], [14.131, 11.784, 6.839], [11.861, 12.991, 12.885]], "Se": [[11.41, 0.28, 13.234], [12.234, 4.933, 7.017], [2.823, 2.195, 1.519], [5.862, 9.169, 2.55], [10.86, 11.246, 7.539], [9.994, 2.736, 0.279], [0.637, 8.758, 9.154], [3.146, 9.454, 11.872], [15.033, 13.879, 11.813], [14.989, 0.272, 2.338], [6.33, 5.247, 5.004], [14.643, 1.48, 14.156], [3.107, 13.196, 1.656], [9.209, 14.17, 1.477], [14.085, 8.245, 1.333], [9.187, 1.485, 6.922], [2.272, 8.888, 3.245], [4.917, 8.614, 6.179], [10.881, 7.538, 13.062], [6.182, 11.949, 6.478], [0.098, 11.514, 11.827], [1.533, 10.048, 14.911], [14.324, 8.206, 12.504], [2.481, 6.844, 2.009], [9.852, 11.911, 13.901], [3.906, 14.759, 5.637], [6.176, 9.326, 10.024]], "Te": [[14.28, 5.708, 8.234], [6.546, 5.119, 1.548], [2.665, 12.234, 8.947], [12.626, 3.799, 12.571], [11.567, 6.078, 11.113], [11.47, 11.788, 3.629], [3.676, 5.852, 13.984], [12.793, 2.392, 6.142], [0.759, 3.183, 2.762], [7.194, 3.417, 8.102], [9.945, 13.803, 7.427], [14.323, 6.119, 4.163], [3.272, 5.632, 11.273], [8.28, 11.492, 5.083], [6.379, 1.741, 10.152], [4.91, 13.311, 3.414], [11.648, 14.413, 4.417], [2.27, 1.941, 10.097], [0.764, 2.328, 6.039], [5.798, 5.835, 8.809], [10.186, 6.239, 1.681], [7.607, 0.53, 5.136], [5.966, 4.206, 14.074], [0.288, 7.53, 6.312], [3.436, 5.313, 7.486], [8.403, 1.546, 1.846], [9.004, 3.017, 12.917], [4.823, 13.834, 11.131], [3.812, 2.387, 6.29], [0.644, 14.096, 4.481], [13.228, 13.035, 0.117], [8.5, 6.437, 13.383], [4.97, 3.648, 3.456], [1.79, 2.983, 14.282], [1.669, 11.384, 6.501], [11.079, 2.03, 9.621], [11.542, 8.599, 1.791], [0.408, 0.827, 8.447], [8.832, 7.368, 5.531], [11.063, 7.881, 7.12], [6.107, 12.828, 14.454], [5.518, 0.502, 14.833], [12.28, 2.863, 3.419], [0.586, 4.716, 11.654], [9.245, 4.618, 9.889], [7.008, 8.637, 14.102], [7.459, 10.335, 12.02], [11.933, 14.351, 9.293], [1.148, 11.893, 2.856], [13.632, 10.314, 4.709], [7.202, 11.377, 2.485], [13.322, 5.218, 14.768], [13.539, 10.196, 8.884], [9.954, 5.204, 4.269], [3.527, 0.668, 12.844]]}}, "notes_on_the_results": {"why_null": "Values of tauc_gap_ev that aren't known to be sound are left out. Values of youngs_modulus_gpa, bulk_modulus_gpa and shear_modulus_gpa that aren't known to be sound are left out."}, "run_times": ["melt and quench on a learned NEP in LAMMPS, and an anneal on PET-MAD-S 1.6, of which only 4 hot melts are used here, 6 runs (100 atoms): 951 to 1,229 s each on 4 vCPUs (AMD EPYC).", "r²SCAN+rVV10 dynamics in the DFT code, for one of a quench's four stages, 16 runs (100 atoms): 183 to 249 s each on one H100.", "r²SCAN+rVV10 relaxation, 4 runs (100 atoms): 602 to 694 s each on 8 vCPUs (AMD EPYC).", "r²SCAN optical spectrum and HSE06 levels in the DFT code, 4 runs (100 atoms): 125 to 229 s each on 16 vCPUs (AMD EPYC, Intel Xeon).", "r²SCAN+rVV10 elastic constants in the DFT code, with the ions' moves proposed by the learned potential PET-MAD-S 1.6, 4 runs (100 atoms): 213 to 609 s each on 16 vCPUs (AMD EPYC, Intel Xeon).", "r²SCAN response to a field in the DFT code, 4 runs (100 atoms): 24 to 32 s each on one H100.", "r²SCAN+rVV10 force constants in the DFT code, along moves proposed by the learned potential PET-MAD-S 1.6, 4 runs (100 atoms): 157 to 308 s each on 16 vCPUs (AMD EPYC, Intel Xeon)."]}